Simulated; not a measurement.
{"formula": "Ba3Nb6Si4O26", "space_group": "P-62m", "property": "Seebeck coefficient against doping and temperature", "of": {"carriers": "electrons"}, "method": {"name": "Boltzmann equation at a constant relaxation time, on r²SCAN's bands with spin–orbit coupling", "program": "The DFT code and BoltzTraP2 26.3.1", "known_error": "In our only tests with gaps over 1 eV in r²SCAN, on three oxides and TiCoSb, whose gaps reach 2.2 eV, it fell short of all 14 measured coefficients, typically by a third."}, "notes": ["BoltzTraP2 interpolated the bands from 94 k-points that symmetry leaves distinct, and misses further points near the edges by about 1 meV.", "Each mass is that of one parabolic band with as many electrons and the same conductivity or Seebeck coefficient.", "While one sign of carrier conducts, the coefficient depends on how the relaxation time changes with energy, and not on its length. The second set of values has scattering in proportion to the density of states, which in doped crystals missed measurements by more, nearly always falling short, and sometimes had the wrong sign.", "The highest power factor is sought among the dopings of 10¹⁷ to 10²¹ per cm³ that give the coefficient the carriers' own sign, and leave the Fermi level within 0.5 eV of the gap.", "Doping only moves the Fermi level in the static crystal's bands, which is crude at 10²¹ per cm³. Phonon drag and polarons are left out, and whether the crystal can be so doped or so heated isn't calculated.", "The remaining notes are on the crystal's structure and ground state.", "The gap in r²SCAN is typically 20 to 30% too narrow, by our tests."], "caution": "Some of these results are doubtful; see the notes after them.", "structure": {"cell": {"a": 9.05, "c": 7.713}, "sites": [["Ba", "3f", 0.3978, 0, 0], ["Nb", "6i", 0.7619, 0, 0.2565], ["Si", "4h", "1/3", "2/3", 0.2924], ["O", "2d", "1/3", "2/3", 0.5], ["O", "3f", 0.7746, 0, 0], ["O", "3g", 0.7156, 0, 0.5], ["O", "6i", 0.1772, 0, 0.2703], ["O", "12l", 0.1837, 0.696, 0.2138]], "relaxed_in": "r²SCAN", "starting_structure": "a measured one from the Crystallography Open Database"}, "values": {"net_doping_per_cm3": [1e+18, 1e+19, 1e+20, 1e+21], "seebeck_coefficient_microvolt_per_K": {"300 K": [-634, -435, -237, -34], "600 K": [-678, -479, -280, -80], "900 K": [-710, -512, -313, -122]}, "seebeck_coefficient_with_scattering_by_density_of_states_microvolt_per_K": {"300 K": [-639, -442, -255, -51], "600 K": [-698, -499, -300, -67], "900 K": [-710, -511, -310, -89]}, "seebeck_coefficient_by_axis_microvolt_per_K": {"a": {"300 K": [-553, -354, -153, 20], "600 K": [-595, -396, -195, 3], "900 K": [-626, -428, -229, -54]}, "c": {"300 K": [-636, -438, -240, -34], "600 K": [-679, -481, -281, -80], "900 K": [-711, -513, -314, -122]}}, "conductivity_over_relaxation_time_1e18_per_ohm_m_s": {"300 K": [0.023, 0.23, 2.3, 22], "600 K": [0.022, 0.22, 2.2, 21], "900 K": [0.021, 0.21, 2.1, 20]}, "conductivity_over_relaxation_time_by_axis_1e18_per_ohm_m_s": {"a": {"300 K": [0.0012, 0.012, 0.098, 0.17], "600 K": [0.0006, 0.0059, 0.053, 0.17], "900 K": [0.00039, 0.0038, 0.035, 0.16]}, "c": {"300 K": [0.067, 0.67, 6.7, 65], "600 K": [0.066, 0.66, 6.6, 63], "900 K": [0.064, 0.64, 6.3, 60]}}, "fermi_level_above_the_conduction_band_bottom_eV": {"300 K": [-0.13, -0.07, -0.01, 0.15], "600 K": [-0.3, -0.18, -0.06, 0.15], "900 K": [-0.49, -0.31, -0.12, 0.13]}, "conductivity_mass_in_electron_masses": {"300 K": [1.2, 1.2, 1.2, 1.3], "600 K": [1.3, 1.3, 1.3, 1.3], "900 K": [1.3, 1.3, 1.3, 1.4]}, "seebeck_mass_in_electron_masses": {"300 K": [3.0, 3.0, 2.8, 1.1], "600 K": [2.1, 2.1, 2.0, 1.4], "900 K": [1.8, 1.8, 1.7, 1.5]}, "highest_power_factor_over_relaxation_time_1e10_W_per_m_K2_s": {"300 K": 14, "600 K": 22, "900 K": 32}, "doping_at_that_power_factor_per_cm3": {"300 K": 2e+20, "600 K": 3e+20, "900 K": 5e+20}, "seebeck_coefficient_at_that_power_factor_microvolt_per_K": {"300 K": -177, "600 K": -181, "900 K": -171}, "gap_of_these_bands_eV": 2.92}, "ground_state": {"method": "r²SCAN", "program": "dft", "energy_above_hull_meV_per_atom": 0, "magnetic_order": "none"}, "notes_on_the_results": {"notes": ["The bands have a gap of 2.92 eV, against a gap of 2.92 eV without spin–orbit coupling.", "Within 0.3 eV of their bottom, the conduction bands have minima at Γ (one valley) and at M (one valley, 0.28 eV higher). Valleys with a barrier of under 15 meV between them count as one.", "The values without an axis are for grains of all orientations side by side. It can conduct under 5% as well in the plane of a and b as it does at best, so the coefficient there is of little use."]}, "run_times": {"this_property": ["r²SCAN+SOC single point with band energies, 3 runs (39 atoms, 3×3×3 k-mesh): from 48 s (bands at 12 k-points) to 2.0 min (bands at 50 k-points) on 16 vCPUs (AMD EPYC), summing to 4.7 min.", "BoltzTraP2, band interpolation and Boltzmann transport (39 atoms, 60 bands, 94 irreducible k-points): 8 s on 4 vCPUs (AMD EPYC).", "BoltzTraP2, band interpolation and search for valleys (39 atoms, 60 bands, 94 irreducible k-points): 3 s on 4 vCPUs (AMD EPYC).", "Together these used 76 vCPU-minutes."]}}